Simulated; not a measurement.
{"formula": "Li2Ta2O3F6", "space_group": "P3_121", "property": "orbital make-up of the electronic states", "method": {"name": "r²SCAN, with Löwdin's projections of the states", "program": "our DFT code", "known_error": "In our tests on 61 crystals, our DFT code and VASP agreed within 0.05 eV on a centre and 1 point on a share nine times in ten, but another choice of orbitals often changes a share by 10 to 60% of itself, and typically moves a centre by 0.1 eV, or by 0.3 for an early metal's d and 0.7 for a metal's p."}, "notes": ["Our DFT code projects the states on free atoms' orbitals, made orthogonal by Löwdin's method, and our own script averages over energy, so counts and shares are approximate.", "A shell's centre is the mean energy of the middle 80% of its filled states, over all its element's atoms, and its marks are the means around their 10% and 90% points. Its count includes its share of the bonds, so a formally empty shell has one too.", "What a shell has below the lowest energy that is counted, as in the 2s bands of N, O and F, is left out, so its count can be short.", "Energies are from the valence-band top, and states are counted down to −12 eV. A shell may have gaps between its marks, so its centre is a mean and needn't be a level. Weight in a distant band can pull a mark far out, and the centre too.", "The shares of the highest filled and the lowest empty state are means over any states that are degenerate with them. Those within 0.3 eV can differ, since a flatter band nearby can outweigh that state.", "The rest of the states lies in shells that aren't named, such as most elements' outer s, or in no orbital, as between the atoms. Most metals' empty p shells aren't projected on, so their neighbours' counts and shares take in part of that weight.", "These states are calculated without spin–orbit coupling, which would split Ta 5d.", "The remaining notes are on the crystal's structure and ground state.", "In a wide-gap oxide of Ti, V, Nb, Ta, Mo or W, the gap in r²SCAN is typically 0 to 15% below the measured edge of absorption, by our tests.", "With spin–orbit coupling a gap in r²SCAN is usually too narrow, so it needn't be nearer the real one than the gap without."], "caution": "The crystal's structure or ground state is in some doubt; see the notes after the results.", "structure": {"cell": {"a": 5.61, "c": 20.904}, "sites": [["Li", "6c", 0.0057, 0.4541, 0.5238], ["Ta", "6c", 0.1168, 0.332, 0.3796], ["O", "3a", 0.9133, 0, "1/3"], ["O", "6c", 0.0728, 0.5745, 0.9921], ["F", "6c", 0.1234, 0.8338, 0.2362], ["F", "6c", 0.1682, 0.3574, 0.8833], ["F", "6c", 0.2872, 0.6371, 0.4436]], "relaxed_in": "r²SCAN", "starting_structure": "a calculated one from the Materials Project"}, "values": {"filled_shells": {"Ta 5d": {"electrons_per_atom": 2.2, "centre_eV": -3.68, "lower_mark_eV": -5.1, "upper_mark_eV": -1.6}, "O 2p": {"electrons_per_atom": 4.8, "centre_eV": -1.96, "lower_mark_eV": -4.6, "upper_mark_eV": -0.3}, "F 2p": {"electrons_per_atom": 5.6, "centre_eV": -2.78, "lower_mark_eV": -4.4, "upper_mark_eV": -1.6}}, "shares_within_0.3_eV_of_the_valence_band_top_percent": {"O 2p": 91, "F 2p": 7, "Ta 5d": 1, "the rest": 1}, "shares_within_0.3_eV_of_the_conduction_band_bottom_percent": {"Ta 5d": 85, "F 2p": 9, "O 2p": 2, "the rest": 4}, "shares_of_the_highest_filled_state_percent": {"O 2p": 95, "F 2p": 4, "the rest": 1}, "shares_of_the_lowest_empty_state_percent": {"Ta 5d": 87, "F 2p": 9, "the rest": 3}}, "ground_state": {"method": "r²SCAN", "program": "our DFT code", "energy_above_hull_meV_per_atom": 0, "magnetic_order": "none"}, "notes_on_the_results": {"notes": ["The remaining notes are on the crystal's structure and ground state.", "The ground state's band edges weren't searched for again with spin–orbit coupling, so its gap with that may be too wide."]}, "run_times": {"this_property": ["Our DFT code, r²SCAN single point with density of states (39 atoms, 75 k-points, 432-point k-mesh for the density of states): 1.8 min on 16 vCPUs (AMD EPYC)."]}}